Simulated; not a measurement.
{"formula": "K4La3BiS8", "space_group": "R-3m", "property": "orbital make-up of the electronic states", "method": {"name": "r²SCAN+rVV10, with Löwdin's projections of the states", "program": "our DFT code", "known_error": "In our tests on 61 crystals, our DFT code and VASP agreed within 0.05 eV on a centre and 1 point on a share nine times in ten, but another choice of orbitals often changes a share by 10 to 60% of itself, and typically moves a centre by 0.1 eV, or by 0.3 for an early metal's d and 0.7 for a metal's p."}, "notes": ["Our DFT code projects the states on free atoms' orbitals, made orthogonal by Löwdin's method, and our own script averages over energy, so counts and shares are approximate.", "A shell's centre is the mean energy of the middle 80% of its filled states, over all its element's atoms, and its marks are the means around their 10% and 90% points. Its count includes its share of the bonds, so a formally empty shell has one too.", "Energies are from the valence-band top, and states are counted down to −12 eV, or −17 for K 3p, La 5d, Bi 6s, Bi 6p and S 3p. A shell may have gaps between its marks, so its centre is a mean and needn't be a level. Weight in a distant band can pull a mark far out, and the centre too.", "The shares of the highest filled and the lowest empty state are means over any states that are degenerate with them. Those within 0.3 eV can differ, since a flatter band nearby can outweigh that state.", "The rest of the states lies in shells that aren't named, such as most elements' outer s, or in no orbital, as between the atoms. Most metals' empty p shells aren't projected on, so their neighbours' counts and shares take in part of that weight.", "The d shell of La is wide enough to take in part of the neighbours' states, so its weight in the filled states can be too high.", "The f shell of La is empty in the free atom, so its count is mixed in from other states, and its weight in the filled states depends much on the projection.", "r²SCAN puts the empty f levels of La too low, so their share of the lowest empty states can be too high.", "These states are calculated without spin–orbit coupling, which would split Bi 6p.", "The remaining notes are on the crystal's structure and ground state.", "Without spin–orbit coupling, the gap in r²SCAN+rVV10 of a compound of Pb, Bi or Po can be far wider than the real one, as it is in PbTe and Bi₂Te₃.", "With spin–orbit coupling a gap in r²SCAN+rVV10 is usually too narrow, so it needn't be nearer the real one than the gap without."], "structure": {"cell": {"a": 8.464, "c": 21.81}, "sites": [["K", "3a", 0, 0, 0], ["K", "9e", 0.5, 0, 0], ["La", "9d", 0.5, 0, 0.5], ["Bi", "3b", 0, 0, 0.5], ["S", "6c", 0, 0, 0.2376], ["S", "18h", 0.1646, 0.8354, 0.5709]], "relaxed_in": "r²SCAN+rVV10", "starting_structure": "a calculated one from the Alexandria database"}, "values": {"filled_shells": {"K 3p": {"electrons_per_atom": 6.0, "centre_eV": -12.59, "lower_mark_eV": -12.9, "upper_mark_eV": -12.3}, "La 5d": {"electrons_per_atom": 1.7, "centre_eV": null, "lower_mark_eV": null, "upper_mark_eV": -0.8}, "La 4f": {"electrons_per_atom": 0.2, "centre_eV": -0.71, "lower_mark_eV": -3.8, "upper_mark_eV": -0.3}, "Bi 6s": {"electrons_per_atom": 2.0, "centre_eV": -9.31, "lower_mark_eV": -12.0, "upper_mark_eV": -2.6}, "Bi 6p": {"electrons_per_atom": 2.1, "centre_eV": null, "lower_mark_eV": null, "upper_mark_eV": -2.3}, "S 3p": {"electrons_per_atom": 4.9, "centre_eV": -1.15, "lower_mark_eV": -2.5, "upper_mark_eV": -0.4}}, "shares_within_0.3_eV_of_the_valence_band_top_percent": {"S 3p": 79, "Bi 6s": 10, "La 5d": 7, "La 4f": 3, "the rest": 2}, "shares_within_0.3_eV_of_the_conduction_band_bottom_percent": {"La 5d": 59, "Bi 6p": 9, "S 3p": 8, "La 4f": 7, "the rest": 18}, "shares_of_the_highest_filled_state_percent": {"S 3p": 76, "Bi 6s": 13, "La 5d": 7, "La 4f": 2, "the rest": 2}, "shares_of_the_lowest_empty_state_percent": {"La 5d": 77, "S 3p": 6, "the rest": 18}}, "ground_state": {"method": "r²SCAN+rVV10", "program": "our DFT code", "energy_above_hull_meV_per_atom": 0, "magnetic_order": "none"}, "notes_on_the_results": {"notes": ["Part of La 5d lies far down, among the s bands, which pull its lower mark down to −11.0 eV, and can pull its centre too, which comes out at −2.66 eV, so neither is given as a value.", "Part of Bi 6p lies far down, among the s bands, which pull its lower mark down to −10.4 eV, and can pull its centre too, which comes out at −3.42 eV, so neither is given as a value.", "The highest energy at which K 3p holds most of the states is −12.42 eV, and the next band begins 0.15 eV above that."]}, "run_times": {"this_property": ["Our DFT code, r²SCAN+rVV10 single point with density of states (16 atoms, 4×4×4 k-mesh, 8×8×8 k-mesh for the density of states): 42 s on 16 vCPUs (Intel Xeon)."]}}